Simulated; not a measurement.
{"formula": "Ba3La2Cr2Ti3O15", "space_group": "Cmmm", "property": "Bader charges", "method": {"name": "r²SCAN+U (U = 1 eV on Cr and 1.4 eV on Ti), with Bader's analysis of the density", "program": "our DFT code", "known_error": "In our tests on over 100 crystals, our DFT code's and VASP's mean charges of an element differed by 0.01 e in the median, and by about 0.3 e at most, in perchlorates, where our DFT code's match a calculation with all the electrons."}, "notes": ["A Bader charge is not an oxidation state: in a salt it's usually smaller, and in an alloy it also counts how the atoms share the space.", "Our own script averages the atoms' charges, and gives any maximum of the density on a bond between two like atoms of a non-metal or metalloid to those atoms.", "The remaining notes are on the crystal's structure and ground state.", "In our tests on oxides, the gap in r²SCAN with a U missed measured ones by 0.5 eV on average, and was about as often too wide as too narrow.", "r²SCAN+U can choose the wrong magnetic order, or give one to a crystal that really has none."], "structure": {"cell": {"a": 5.611, "b": 27.81, "c": 3.951}, "sites": [["Ba", "2a", 0, 0, 0], ["Ba", "4i", 0, 0.3977, 0], ["La", "4i", 0, 0.2029, 0], ["Cr", "4j", 0, 0.2988, 0.5], ["Ti", "2c", 0.5, 0, 0.5], ["Ti", "4j", 0, 0.1025, 0.5], ["O", "2b", 0.5, 0, 0], ["O", "4f", 0.25, 0.25, 0.5], ["O", "4i", 0, 0.1042, 0], ["O", "4i", 0, 0.295, 0], ["O", "8q", 0.2366, 0.1533, 0.5], ["O", "8q", 0.2494, 0.4489, 0.5]], "relaxed_in": "r²SCAN+U (U = 1 eV on Cr and 1.4 eV on Ti)", "starting_structure": "a calculated one from the Materials Project"}, "values": {"mean_charges_e": {"Ba": 1.57, "La": 2.17, "Cr": 1.87, "Ti": 2.36, "O": -1.32}, "mean_basin_volumes_Å3": {"Ba": 20.1, "La": 17.7, "Cr": 7.3, "Ti": 6.8, "O": 11.8}}, "ground_state": {"method": "r²SCAN+U", "program": "our DFT code", "energy_above_hull_meV_per_atom": 13, "magnetic_order": "antiferromagnetic"}, "run_times": {"this_property": ["Our DFT code, r²SCAN+U single point with Bader charges (50 atoms, 60 k-points, spin-polarised): 55 s on 16 vCPUs (AMD EPYC)."]}}